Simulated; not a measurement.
{"formula": "CsK3Ag2As2", "space_group": "Pm", "property": "refractive index and optical absorption", "method": {"name": "r²SCAN+rVV10 by independent particles, moved to HSE06's gap, without excitons, local fields, phonons or spin–orbit coupling", "program": "dft", "known_error": "In our tests on 54 crystals with direct gaps over 1.2 eV, it missed the refractive index measured below the gap by 3% on average, while Abbe numbers were about a quarter too high, and absorption near the edge was often only half the measured."}, "notes": ["The onsets share the error of HSE06's gap. In our tests on 80 compounds of Cu or Ag, HSE06 missed the measured gap by 0.35 eV on average, and was usually too narrow.", "The remaining notes are on the crystal's structure and ground state.", "The gap in r²SCAN+rVV10 is typically 20 to 30% too narrow, by our tests."], "caution": "Some of these results are doubtful; see the notes after them.", "structure": {"cell": {"a": 6.284, "b": 6.025, "c": 6.728, "beta": 104.44}, "sites": [["Cs", "1a", 0, 0, 0], ["K", "1a", 0.3531, 0, 0.6689], ["K", "1b", 0.0867, 0.5, 0.3624], ["K", "1b", 0.741, 0.5, 0.6952], ["Ag", "2c", 0.5499, 0.2521, 0.1866], ["As", "1a", 0.7855, 0, 0.4549], ["As", "1b", 0.3087, 0.5, 0.9179]], "relaxed_in": "r²SCAN+rVV10", "starting_structure": "a calculated one from the Open Quantum Materials Database"}, "values": {"refractive_index_at_long_wavelengths": 2.59, "electronic_permittivity": 6.72, "refractive_index_at_589_nm": 3.32, "refractive_index_at_589_nm_by_polarisation": {"at 36° from c": 2.76, "at 51° from a": 3.37, "along b": 3.78}, "birefringence_at_long_wavelengths": 0.409, "birefringence_at_589_nm": 1.022, "abbe_number": null, "onset_of_direct_absorption_at_1_per_μm_eV": 1.95, "onset_above_band_gap_eV": 0.3, "onset_of_direct_absorption_at_10_per_μm_eV": 2.38, "direct_absorption_at_589_nm_per_μm": 3.9, "efficiency_of_an_ideal_solar_cell_0.5_μm_thick_by_direct_absorption_percent": 20.9}, "ground_state": {"method": "r²SCAN+rVV10", "program": "dft", "energy_above_hull_meV_per_atom": 18, "magnetic_order": "none"}, "notes_on_the_results": {"notes": ["Every transition is moved up by 0.35 eV, which makes the least direct gap 1.68 eV, as in HSE06. The band gap in HSE06 is 1.65 eV, and without phonons nothing is absorbed between the two.", "The transition across r²SCAN+rVV10's least direct gap, at Γ, is weak: its Kane energy 2|p|²/m is 0.13 eV, as a mean over polarisations. The first transition at that point whose mean Kane energy is 1 eV or more lies 0.26 eV higher.", "Some polarisation reaches 1 per μm at 1.94 eV, and at 2.16 eV all of them do, a spread of 0.23 eV. The first polarisation lies along b and the last at 26° from c, 90° apart.", "Up to 9 eV, the mean ε₂, smoothed by 0.1 eV, has peaks of 11 at 3.3 eV and 6.6 at 4.7 eV.", "Light of 589 nm lies above the direct gap, so the index there is the real part of a complex one, which we haven't tested and which can change fast with the wavelength. The mean index rises by 0.5655 from 656 to 486 nm, for an Abbe number of 4.1, which doesn't count, since the crystal absorbs at or near those wavelengths.", "Sunlight (AM1.5G) offers 23.9 mA/cm² above the band gap of 1.65 eV, of which a film 500 nm thick on a mirror, with no reflection at its front, absorbs 16.9. With only the radiative loss of a perfect absorber with that gap, a film's efficiency would be 20.9%."]}, "run_times": {"this_property": ["HSE06 single point with band energies (8 atoms, 72 k-points, bands at 6 k-points): 55 s on 16 vCPUs (Intel Xeon).", "r²SCAN+rVV10 single point with independent-particle optics (8 atoms, 72 k-points, 36-point k-mesh for the optics, 96 bands, k·p interpolation between the k-points): 63 s on 4 vCPUs (Intel Xeon).", "r²SCAN+rVV10 single point with independent-particle optics (8 atoms, 72 k-points, 1 k-point for the optics, 14 empty bands): 60 s on 4 vCPUs (Intel Xeon).", "Together these used 23 vCPU-minutes."]}}